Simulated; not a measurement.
{"formula": "TiPdAl", "space_group": "P6_3/mmc", "property": "surface energy and work function", "of": {"face": "(1 0 -1 1)", "terminations": ["Al, with Ti at 0.28 Å beneath it as cut", "Pd, with Ti at 0.28 Å beneath it as cut"]}, "method": {"name": "r²SCAN on a slab", "program": "dft", "known_error": "In our r²SCAN tests on four faces of Fe and Ni, work functions were 0.25 to 1.0 eV too low, and Fe's mean surface energy matched measurement; other magnets' are untested."}, "notes": ["The slab was started in the crystal's magnetic order, and no other was tried at the face.", "The surface stress is rough: in our test on one face of a metal, it went from 0.8 to 1.9 N/m with the mesh and the thickness.", "The moments are sizes, for each element's outermost atoms, however deep those lie. Each is within a sphere whose radius is about 0.4 of its atom's shortest bond, so a change in that bond at the face changes the value by that alone.", "The cut breaks 17.0 Pd–Al (2.55 to 2.71 Å), 17.0 Ti–Al (2.88 to 2.91 Å), 17.0 Ti–Pd (2.88 to 2.91 Å) and 3.4 Ti–Ti (2.77 Å) bonds per nm², for the two new faces together.", "The slab's two sides differ, so its energy and stress are their means, and any pair of numbers is in the order of the terminations.", "The slab is bare and stoichiometric. A learned potential (PET-OMat) chose its cut and starting positions, from which r²SCAN relaxed it, with its middle held. A reconstruction may have been missed, and no other thickness was tried."], "caution": "The crystal's structure or ground state is in some doubt; see the notes after the results.", "values": {"mean_surface_energy_J_per_m2": 2.01, "work_function_eV": [4.03, 4.15], "mean_tensile_surface_stress_averaged_over_directions_N_per_m": 1.6, "outer_atoms_move_out_from_slab_middle_A": [{"Al": -0.06}, {"Pd": -0.16}], "moment_within_spheres_of_topmost_atoms_μB": [{"Ti": 0.95}, {"Ti": 1.0}], "their_moment_within_spheres_in_the_crystal_μB": [{"Ti": 0.45}, {"Ti": 0.45}]}, "structure": {"cell": {"a": 4.425, "c": 5.429}, "sites": [["Ti", "2a", 0, 0, 0], ["Pd", "2c", "1/3", "2/3", 0.25], ["Al", "2d", "1/3", "2/3", 0.75]], "relaxed_in": "r²SCAN", "starting_structure": "a calculated one, made by putting other elements into a structure from the Materials Project or the Crystallography Open Database and relaxing it with the learned potential PET-OMat", "slab": {"atoms": 96, "thickness_A": 12.5, "surface_cell": {"a": 9.39, "b": 12.9, "gamma": 104.0}}}, "ground_state": {"method": "r²SCAN", "program": "dft", "energy_above_hull_meV_per_atom": 0, "magnetic_order": "antiferromagnetic"}, "notes_on_the_results": {"notes": ["Another cut of this face gives 1.99 J/m², as the mean of its two sides.", "The remaining notes are on the crystal's structure and ground state.", "DFT often gives a metal weak moments that the real one lacks, so this one's may not be real.", "In its magnetic order, a distortion shifts atoms by up to 0.03 Å, which is averaged out in the structure that is given."]}, "run_times": {"this_property": ["The learned potential PET-OMat, first guess at the structure, which DFT may not use (24 atoms): 11 s on 4 vCPUs (Intel Xeon).", "The learned potential PET-OMat, screening and relaxations of candidate slabs, 5 runs: from 36 s (at most 96 atoms, 1 face) to 2.2 min (at most 96 atoms, 7 faces) on 16 vCPUs, summing to 6.9 min.", "r²SCAN relaxation in a fixed cell, 6 runs (spin-polarised, cell with vacuum): from 96 s (48 atoms, 36 k-points, 5 steps) to 13 min (96 atoms, 12 k-points, 6 steps) on 16 vCPUs, summing to 37 min.", "r²SCAN single point, 9 runs (spin-polarised): from 83 s (48 atoms, 52 k-points, cell with vacuum) to 17 min (96 atoms, 30 k-points, cell with vacuum) on 16 vCPUs, summing to 53 min.", "Together these used 26 vCPU-hours.", "These runs were for 6 cuts of its faces together."]}}